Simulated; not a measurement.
{"formula": "BaSnSiSe4", "space_group": "P2_1/m", "property": "electronic permittivity and Born charges", "method": {"name": "HSE06 perturbation theory, with the ions held, on the structure from r²SCAN+rVV10", "program": "dft", "known_error": "In our tests of HSE06 on 19 crystals without moments, the electronic permittivity was typically 2% from the measured one, and at worst 35% too low."}, "notes": ["The indices and the reflectance, at normal incidence, hold well below the gap and above the vibrations, and the polarisability is by Clausius and Mossotti's relation. A single permittivity is a mean over directions, and the single index and the reflectance follow from the mean electronic permittivity. The principal indices are listed lowest first, and the birefringence is their spread.", "Tensors have x along a and y in the plane of a and b, and a Born tensor is that of the atom at its site's listed position, with a row for each direction of the field. An element's sites are numbered in the structure's order.", "The values leave out spin–orbit coupling.", "The remaining notes are on the crystal's structure and ground state.", "The gap in r²SCAN+rVV10 is typically 20 to 30% too narrow, by our tests."], "caution": "Some of these results are doubtful; see the notes after them.", "structure": {"cell": {"a": 6.923, "b": 6.949, "c": 8.796, "beta": 108.84}, "sites": [["Ba", "2e", 0.2273, 0.25, 0.4376], ["Sn", "2e", 0.261, 0.25, 0.9738], ["Si", "2e", 0.7166, 0.25, 0.8062], ["Se", "2e", 0.9061, 0.25, 0.639], ["Se", "2e", 0.9095, 0.25, 0.0704], ["Se", "4f", 0.4918, 0.0087, 0.2456]], "relaxed_in": "r²SCAN+rVV10", "starting_structure": "a calculated one from the Alexandria database"}, "values": {"electronic_permittivity": 6.66, "refractive_index": 2.58, "principal_refractive_indices": [2.507, 2.6, 2.632], "birefringence": 0.126, "reflectance_below_the_gap": 0.195, "electronic_polarisability_Å3_per_formula_unit": 31.2, "electronic_permittivity_tensor": [[6.69, 0, 0.17], [0, 6.93, 0], [0.17, 0, 6.35]], "born_charges_e": [{"site": "Ba", "mean": 3.01, "tensor": [[2.48, 0, 0.05], [0, 2.67, 0], [-0.25, 0, 3.88]]}, {"site": "Sn", "mean": 3.51, "tensor": [[3.88, 0, 0], [0, 3.4, 0], [0.51, 0, 3.24]]}, {"site": "Si", "mean": 2.33, "tensor": [[2.61, 0, 0.38], [0, 2.69, 0], [-0.38, 0, 1.69]]}, {"site": "Se1", "mean": -2.23, "tensor": [[-2.52, 0, 0.39], [0, -1.63, 0], [0.5, 0, -2.55]]}, {"site": "Se2", "mean": -2.19, "tensor": [[-2.72, 0, -0.36], [0, -1.72, 0], [-0.34, 0, -2.14]]}, {"site": "Se3", "mean": -2.21, "tensor": [[-1.87, 0.22, -0.23], [0.17, -2.7, 0.56], [-0.01, 0.3, -2.06]]}]}, "ground_state": {"method": "r²SCAN+rVV10", "program": "dft", "energy_above_hull_meV_per_atom": 28, "magnetic_order": "none"}, "notes_on_the_results": {"notes": ["The structure's stability wasn't tested in HSE06. In r²SCAN+rVV10 a vibration at Γ is imaginary, at 36i cm⁻¹."]}, "run_times": {"this_property": ["HSE06 single point (14 atoms, 18 k-points): 14 s on 16 vCPUs (AMD EPYC).", "HSE06 DFPT permittivity and Born charges with their ground state (14 atoms, 18 k-points, further k-points of its own for the field's response): 8.7 min on 32 vCPUs (Intel Xeon).", "Together these used 4.7 vCPU-hours."]}}